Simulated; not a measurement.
{"formula": "Ti2Fe2RhIrAl2", "space_group": "P-4m2", "property": "Mössbauer parameters", "of": {"nucleus": "193Ir"}, "method": {"name": "r²SCAN", "program": "dft", "known_error": "These runs use's own PAW data, which differ from the ground state's."}, "notes": ["Spin–orbit coupling is left out, which can move the gradients at and beside Ir. In our tests it moved some heavy elements' by next to nothing, and Bi's in Bi₂Se₃ by over half.", "The remaining notes are on the crystal's structure and ground state.", "In an intermetallic compound, boride, carbide or silicide of a transition metal, the gap in r²SCAN can be too wide as well as too narrow."], "structure": {"cell": {"a": 4.197, "c": 5.935}, "sites": [["Ti", "2g", 0, 0.5, 0.249], ["Fe", "1a", 0, 0, 0], ["Fe", "1c", 0.5, 0.5, 0.5], ["Rh", "1b", 0.5, 0.5, 0], ["Ir", "1d", 0, 0, 0.5], ["Al", "2g", 0, 0.5, 0.7508]], "relaxed_in": "r²SCAN", "starting_structure": "a calculated one from the Open Quantum Materials Database"}, "values": {"sites": {"Ir": {"isomer_shift_mm_per_s": 1.02, "quadrupole_splitting_mm_per_s": -0.12, "Vzz_1e21_V_per_m2": -0.8, "asymmetry": 0, "Vzz_axis": "along c"}}}, "ground_state": {"method": "r²SCAN", "program": "dft", "energy_above_hull_meV_per_atom": 0, "magnetic_order": "none"}, "notes_on_the_results": {"notes": ["The parameters are for atoms at rest. Velocities are for the γ ray of 73 keV. The splitting has the sign of eQVzz, for the ground level's tabulated quadrupole moment Q of +751 mb (Stone, IAEA, INDC(NDS)-0833, 2021).", "By Löwdin's projections in the DFT code, Ir's d orbitals hold 8.04 electrons, and dxy + dx²−y² − (dxz + dyz)/2 − dz² is −0.01, with z along the axis of Vzz. These counts move charge from anions to cations, so they compare only between sites with like neighbours, and to about 0.03 electron. A positive imbalance makes Vzz more positive, but uneven p orbitals, which aren't counted, often outweigh it.", "The isomer shift is against Ir metal, from the density at the nucleus by a straight line that is fitted to the measured shifts of 7 sites. So few sites make the known error itself unsure, and five of them are complex ions, which we calculated in salts of our own choice."]}, "run_times": {"this_property": ["r²SCAN single point with electric field gradients (8 atoms, 392 k-points): 26 s on 4 vCPUs (Intel Xeon).", "r²SCAN single point (8 atoms, 392 k-points): 16 s on 4 vCPUs (AMD EPYC).", "Together these used 2.8 vCPU-minutes."]}}